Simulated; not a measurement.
{"formula": "KLi3GeO4", "space_group": "P-1", "property": "infrared spectrum", "method": {"name": "r²SCAN, from the harmonic vibrations at Γ and the Born charges", "program": "dft", "known_error": "In our tests of r²SCAN on 200 measured infrared and Raman lines of 41 crystals, half of the frequencies were within 1.6% and nine in ten within 7%, soft ones worst, but no intensity was compared with a measurement."}, "notes": ["By symmetry, the optical modes are 54Ag, seen in Raman spectra alone; and 51Au, seen in infrared spectra alone.", "Only a few kinds of bond are examined in naming a mode's motion, so it may also stretch others.", "The lines are at their harmonic, transverse frequencies. Stability away from Γ wasn't calculated. Intensities are areas, averaged over directions and for a mole of the formula as it's written. A relative one has the largest as 100, and is null where symmetry forbids the line. Only the main shares of the kinetic energy are given.", "The remaining notes are on the crystal's structure and ground state.", "The gap in r²SCAN is typically 20 to 30% too narrow, by our tests."], "caution": "Some of these results are doubtful; see the notes after them.", "structure": {"cell": {"a": 5.83, "b": 7.447, "c": 9.889, "alpha": 83.47, "beta": 76.48, "gamma": 79.65}, "sites": [["K", "2i", 0.0014, 0.3836, 0.3845], ["K", "2i", 0.0414, 0.1412, 0.128], ["Li", "2i", 0.1897, 0.4485, 0.8969], ["Li", "2i", 0.1959, 0.1755, 0.6465], ["Li", "2i", 0.1889, 0.9439, 0.3958], ["Li", "2i", 0.4305, 0.0478, 0.8761], ["Li", "2i", 0.4645, 0.5744, 0.3714], ["Li", "2i", 0.4763, 0.322, 0.1136], ["Ge", "2i", 0.1655, 0.7061, 0.1484], ["Ge", "2i", 0.4427, 0.7907, 0.6342], ["O", "2i", 0.1401, 0.2038, 0.8491], ["O", "2i", 0.1787, 0.7111, 0.3244], ["O", "2i", 0.19, 0.9352, 0.593], ["O", "2i", 0.1929, 0.4859, 0.0905], ["O", "2i", 0.3482, 0.6093, 0.7573], ["O", "2i", 0.363, 0.8376, 0.0343], ["O", "2i", 0.3813, 0.3265, 0.5093], ["O", "2i", 0.3934, 0.1037, 0.278]], "relaxed_in": "r²SCAN", "starting_structure": "a measured one from the Crystallography Open Database"}, "values": {"infrared_active_lines": 51, "strongest_line_cm-1": 705, "its_intensity_km_per_mol": 362, "total_intensity_km_per_mol": 4055, "highest_polar_longitudinal_frequency_cm-1": 809, "lines": [{"frequency_cm-1": 89, "symmetry": "Ag", "relative_intensity": null, "raman_active": true, "kinetic_energy": "K 47%, Ge 28%, O 23%"}, {"frequency_cm-1": 94, "symmetry": "Ag", "relative_intensity": null, "raman_active": true, "kinetic_energy": "K 34%, Ge 33%, O 25%"}, {"frequency_cm-1": 105, "symmetry": "Au", "relative_intensity": 5, "raman_active": false, "kinetic_energy": "K 82%"}, {"frequency_cm-1": 115, "symmetry": "Au", "relative_intensity": 3, "raman_active": false, "kinetic_energy": "K 36%, Ge 35%, O 26%"}, {"frequency_cm-1": 120, "symmetry": "Au", "relative_intensity": 2, "raman_active": false, "kinetic_energy": "K 34%, Ge 30%, O 25%"}, {"frequency_cm-1": 120, "symmetry": "Ag", "relative_intensity": null, "raman_active": true, "kinetic_energy": "K 51%, Ge 26%, O 17%"}, {"frequency_cm-1": 126, "symmetry": "Ag", "relative_intensity": null, "raman_active": true, "kinetic_energy": "K 56%, Ge 27%"}, {"frequency_cm-1": 130, "symmetry": "Au", "relative_intensity": 8, "raman_active": false, "kinetic_energy": "K 71%"}, {"frequency_cm-1": 131, "symmetry": "Ag", "relative_intensity": null, "raman_active": true, "kinetic_energy": "Ge 42%, O 40%", "motion": "shifts GeO₄ groups"}, {"frequency_cm-1": 138, "symmetry": "Ag", "relative_intensity": null, "raman_active": true, "kinetic_energy": "K 64%, O 16%, Ge 16%"}, {"frequency_cm-1": 143, "symmetry": "Ag", "relative_intensity": null, "raman_active": true, "kinetic_energy": "O 35%, Ge 33%, K 25%"}, {"frequency_cm-1": 145, "symmetry": "Au", "relative_intensity": 6, "raman_active": false, "kinetic_energy": "K 50%, Ge 28%, O 18%"}, {"frequency_cm-1": 155, "symmetry": "Ag", "relative_intensity": null, "raman_active": true, "kinetic_energy": "K 61%, Ge 17%"}, {"frequency_cm-1": 163, "symmetry": "Au", "relative_intensity": 10, "raman_active": false, "kinetic_energy": "K 55%, O 19%"}, {"frequency_cm-1": 165, "symmetry": "Ag", "relative_intensity": null, "raman_active": true, "kinetic_energy": "O 47%, K 24%, Ge 21%"}, {"frequency_cm-1": 166, "symmetry": "Au", "relative_intensity": 2, "raman_active": false, "kinetic_energy": "Ge 47%, O 26%, K 22%", "motion": "shifts GeO₄ groups"}, {"frequency_cm-1": 170, "symmetry": "Ag", "relative_intensity": null, "raman_active": true, "kinetic_energy": "K 38%, Ge 36%, O 21%"}, {"frequency_cm-1": 171, "symmetry": "Au", "relative_intensity": 6, "raman_active": false, "kinetic_energy": "K 52%, O 22%, Ge 18%"}, {"frequency_cm-1": 182, "symmetry": "Ag", "relative_intensity": null, "raman_active": true, "kinetic_energy": "O 40%, K 33%, Ge 22%"}, {"frequency_cm-1": 183, "symmetry": "Au", "relative_intensity": 5, "raman_active": false, "kinetic_energy": "Li 33%, K 30%, O 29%"}, {"frequency_cm-1": 184, "symmetry": "Ag", "relative_intensity": null, "raman_active": true, "kinetic_energy": "K 35%, Ge 34%, O 22%"}, {"frequency_cm-1": 202, "symmetry": "Au", "relative_intensity": 7, "raman_active": false, "kinetic_energy": "O 56%, K 25%"}, {"frequency_cm-1": 202, "symmetry": "Ag", "relative_intensity": null, "raman_active": true, "kinetic_energy": "O 61%, Li 19%, Ge 16%"}, {"frequency_cm-1": 203, "symmetry": "Au", "relative_intensity": 0, "raman_active": false, "kinetic_energy": "O 51%, Li 25%, K 18%"}, {"frequency_cm-1": 204, "symmetry": "Ag", "relative_intensity": null, "raman_active": true, "kinetic_energy": "O 49%, K 26%"}, {"frequency_cm-1": 214, "symmetry": "Au", "relative_intensity": 0, "raman_active": false, "kinetic_energy": "O 75%, Li 16%", "motion": "turns GeO₄ groups"}, {"frequency_cm-1": 219, "symmetry": "Au", "relative_intensity": 0, "raman_active": false, "kinetic_energy": "O 72%", "motion": "turns GeO₄ groups"}, {"frequency_cm-1": 220, "symmetry": "Ag", "relative_intensity": null, "raman_active": true, "kinetic_energy": "K 54%, O 25%"}, {"frequency_cm-1": 227, "symmetry": "Au", "relative_intensity": 17, "raman_active": false, "kinetic_energy": "Li 41%, O 36%, K 18%"}, {"frequency_cm-1": 228, "symmetry": "Ag", "relative_intensity": null, "raman_active": true, "kinetic_energy": "O 73%, Li 20%", "motion": "turns GeO₄ groups"}, {"frequency_cm-1": 237, "symmetry": "Au", "relative_intensity": 8, "raman_active": false, "kinetic_energy": "O 45%, Li 43%"}, {"frequency_cm-1": 239, "symmetry": "Ag", "relative_intensity": null, "raman_active": true, "kinetic_energy": "O 59%, Li 31%"}, {"frequency_cm-1": 243, "symmetry": "Au", "relative_intensity": 6, "raman_active": false, "kinetic_energy": "O 61%, Li 30%"}, {"frequency_cm-1": 245, "symmetry": "Ag", "relative_intensity": null, "raman_active": true, "kinetic_energy": "O 72%", "motion": "turns GeO₄ groups"}, {"frequency_cm-1": 249, "symmetry": "Au", "relative_intensity": 44, "raman_active": false, "kinetic_energy": "Li 67%, O 24%"}, {"frequency_cm-1": 262, "symmetry": "Ag", "relative_intensity": null, "raman_active": true, "kinetic_energy": "Li 57%, O 35%"}, {"frequency_cm-1": 266, "symmetry": "Au", "relative_intensity": 18, "raman_active": false, "kinetic_energy": "Li 63%, O 30%"}, {"frequency_cm-1": 271, "symmetry": "Ag", "relative_intensity": null, "raman_active": true, "kinetic_energy": "Li 62%, O 27%"}, {"frequency_cm-1": 275, "symmetry": "Ag", "relative_intensity": null, "raman_active": true, "kinetic_energy": "Li 56%, O 38%"}, {"frequency_cm-1": 280, "symmetry": "Au", "relative_intensity": 48, "raman_active": false, "kinetic_energy": "Li 79%, O 16%"}, {"frequency_cm-1": 285, "symmetry": "Au", "relative_intensity": 10, "raman_active": false, "kinetic_energy": "O 66%, Li 28%"}, {"frequency_cm-1": 285, "symmetry": "Ag", "relative_intensity": null, "raman_active": true, "kinetic_energy": "Li 58%, O 39%"}, {"frequency_cm-1": 296, "symmetry": "Ag", "relative_intensity": null, "raman_active": true, "kinetic_energy": "O 48%, Li 47%"}, {"frequency_cm-1": 307, "symmetry": "Au", "relative_intensity": 16, "raman_active": false, "kinetic_energy": "O 55%, Li 34%"}, {"frequency_cm-1": 309, "symmetry": "Ag", "relative_intensity": null, "raman_active": true, "kinetic_energy": "Li 65%, O 31%"}, {"frequency_cm-1": 319, "symmetry": "Au", "relative_intensity": 40, "raman_active": false, "kinetic_energy": "O 66%, Li 18%, Ge 15%", "motion": "bends GeO₄ groups"}, {"frequency_cm-1": 330, "symmetry": "Au", "relative_intensity": 12, "raman_active": false, "kinetic_energy": "O 64%, Li 19%, Ge 16%", "motion": "bends GeO₄ groups"}, {"frequency_cm-1": 332, "symmetry": "Ag", "relative_intensity": null, "raman_active": true, "kinetic_energy": "O 76%, Li 20%", "motion": "bends GeO₄ groups"}, {"frequency_cm-1": 335, "symmetry": "Au", "relative_intensity": 4, "raman_active": false, "kinetic_energy": "O 63%, Li 32%", "motion": "bends GeO₄ groups"}, {"frequency_cm-1": 342, "symmetry": "Ag", "relative_intensity": null, "raman_active": true, "kinetic_energy": "O 71%, Li 25%", "motion": "bends GeO₄ groups"}, {"frequency_cm-1": 343, "symmetry": "Au", "relative_intensity": 12, "raman_active": false, "kinetic_energy": "O 59%, Li 30%", "motion": "bends GeO₄ groups"}, {"frequency_cm-1": 350, "symmetry": "Au", "relative_intensity": 6, "raman_active": false, "kinetic_energy": "O 73%, Li 20%", "motion": "bends GeO₄ groups"}, {"frequency_cm-1": 353, "symmetry": "Ag", "relative_intensity": null, "raman_active": true, "kinetic_energy": "O 67%, Li 28%", "motion": "bends GeO₄ groups"}, {"frequency_cm-1": 362, "symmetry": "Ag", "relative_intensity": null, "raman_active": true, "kinetic_energy": "O 70%, Li 23%", "motion": "bends GeO₄ groups"}, {"frequency_cm-1": 367, "symmetry": "Au", "relative_intensity": 15, "raman_active": false, "kinetic_energy": "O 68%, Li 20%", "motion": "bends GeO₄ groups"}, {"frequency_cm-1": 380, "symmetry": "Ag", "relative_intensity": null, "raman_active": true, "kinetic_energy": "O 60%, Li 28%", "motion": "bends GeO₄ groups"}, {"frequency_cm-1": 381, "symmetry": "Au", "relative_intensity": 17, "raman_active": false, "kinetic_energy": "O 67%, Li 23%", "motion": "bends GeO₄ groups"}, {"frequency_cm-1": 381, "symmetry": "Ag", "relative_intensity": null, "raman_active": true, "kinetic_energy": "O 70%, Li 22%", "motion": "bends GeO₄ groups"}, {"frequency_cm-1": 394, "symmetry": "Ag", "relative_intensity": null, "raman_active": true, "kinetic_energy": "O 51%, Li 44%"}, {"frequency_cm-1": 403, "symmetry": "Au", "relative_intensity": 2, "raman_active": false, "kinetic_energy": "O 51%, Li 42%"}, {"frequency_cm-1": 409, "symmetry": "Au", "relative_intensity": 8, "raman_active": false, "kinetic_energy": "O 68%, Li 28%", "motion": "bends GeO₄ groups"}, {"frequency_cm-1": 413, "symmetry": "Ag", "relative_intensity": null, "raman_active": true, "kinetic_energy": "O 55%, Li 41%"}, {"frequency_cm-1": 418, "symmetry": "Au", "relative_intensity": 25, "raman_active": false, "kinetic_energy": "O 66%, Li 25%", "motion": "bends GeO₄ groups"}, {"frequency_cm-1": 420, "symmetry": "Ag", "relative_intensity": null, "raman_active": true, "kinetic_energy": "O 46%, Li 44%"}, {"frequency_cm-1": 433, "symmetry": "Ag", "relative_intensity": null, "raman_active": true, "kinetic_energy": "O 62%, Li 33%", "motion": "bends GeO₄ groups"}, {"frequency_cm-1": 443, "symmetry": "Au", "relative_intensity": 0, "raman_active": false, "kinetic_energy": "Li 68%, O 29%"}, {"frequency_cm-1": 454, "symmetry": "Ag", "relative_intensity": null, "raman_active": true, "kinetic_energy": "Li 82%, O 16%"}, {"frequency_cm-1": 461, "symmetry": "Au", "relative_intensity": 83, "raman_active": false, "kinetic_energy": "Li 86%"}, {"frequency_cm-1": 465, "symmetry": "Ag", "relative_intensity": null, "raman_active": true, "kinetic_energy": "Li 77%, O 21%"}, {"frequency_cm-1": 469, "symmetry": "Au", "relative_intensity": 57, "raman_active": false, "kinetic_energy": "Li 77%, O 20%"}, {"frequency_cm-1": 472, "symmetry": "Ag", "relative_intensity": null, "raman_active": true, "kinetic_energy": "Li 81%, O 17%"}, {"frequency_cm-1": 475, "symmetry": "Ag", "relative_intensity": null, "raman_active": true, "kinetic_energy": "Li 75%, O 23%"}, {"frequency_cm-1": 480, "symmetry": "Au", "relative_intensity": 25, "raman_active": false, "kinetic_energy": "Li 87%"}, {"frequency_cm-1": 497, "symmetry": "Ag", "relative_intensity": null, "raman_active": true, "kinetic_energy": "Li 82%, O 16%"}, {"frequency_cm-1": 499, "symmetry": "Au", "relative_intensity": 31, "raman_active": false, "kinetic_energy": "Li 80%, O 18%"}, {"frequency_cm-1": 505, "symmetry": "Ag", "relative_intensity": null, "raman_active": true, "kinetic_energy": "Li 83%"}, {"frequency_cm-1": 509, "symmetry": "Au", "relative_intensity": 36, "raman_active": false, "kinetic_energy": "Li 88%"}, {"frequency_cm-1": 515, "symmetry": "Au", "relative_intensity": 31, "raman_active": false, "kinetic_energy": "Li 79%, O 20%"}, {"frequency_cm-1": 518, "symmetry": "Ag", "relative_intensity": null, "raman_active": true, "kinetic_energy": "Li 80%, O 17%"}, {"frequency_cm-1": 521, "symmetry": "Ag", "relative_intensity": null, "raman_active": true, "kinetic_energy": "Li 79%, O 19%"}, {"frequency_cm-1": 524, "symmetry": "Au", "relative_intensity": 68, "raman_active": false, "kinetic_energy": "Li 78%, O 19%"}, {"frequency_cm-1": 528, "symmetry": "Ag", "relative_intensity": null, "raman_active": true, "kinetic_energy": "Li 83%, O 16%"}, {"frequency_cm-1": 529, "symmetry": "Au", "relative_intensity": 15, "raman_active": false, "kinetic_energy": "Li 81%, O 17%"}, {"frequency_cm-1": 534, "symmetry": "Au", "relative_intensity": 8, "raman_active": false, "kinetic_energy": "Li 76%, O 21%"}, {"frequency_cm-1": 536, "symmetry": "Ag", "relative_intensity": null, "raman_active": true, "kinetic_energy": "Li 70%, O 29%"}, {"frequency_cm-1": 541, "symmetry": "Au", "relative_intensity": 35, "raman_active": false, "kinetic_energy": "Li 79%, O 20%"}, {"frequency_cm-1": 549, "symmetry": "Ag", "relative_intensity": null, "raman_active": true, "kinetic_energy": "Li 79%, O 16%"}, {"frequency_cm-1": 558, "symmetry": "Ag", "relative_intensity": null, "raman_active": true, "kinetic_energy": "Li 70%, O 28%"}, {"frequency_cm-1": 560, "symmetry": "Au", "relative_intensity": 4, "raman_active": false, "kinetic_energy": "Li 70%, O 27%"}, {"frequency_cm-1": 688, "symmetry": "Ag", "relative_intensity": null, "raman_active": true, "kinetic_energy": "O 82%, Ge 15%", "motion": "stretches Ge–O antisymmetrically"}, {"frequency_cm-1": 688, "symmetry": "Ag", "relative_intensity": null, "raman_active": true, "kinetic_energy": "O 83%, Ge 15%", "motion": "stretches Ge–O antisymmetrically"}, {"frequency_cm-1": 689, "symmetry": "Au", "relative_intensity": 37, "raman_active": false, "kinetic_energy": "O 81%, Ge 16%", "motion": "stretches Ge–O antisymmetrically"}, {"frequency_cm-1": 702, "symmetry": "Au", "relative_intensity": 92, "raman_active": false, "kinetic_energy": "O 81%, Ge 16%", "motion": "stretches Ge–O antisymmetrically"}, {"frequency_cm-1": 704, "symmetry": "Au", "relative_intensity": 25, "raman_active": false, "kinetic_energy": "O 79%, Ge 20%", "motion": "stretches Ge–O antisymmetrically"}, {"frequency_cm-1": 705, "symmetry": "Au", "relative_intensity": 100, "raman_active": false, "kinetic_energy": "O 81%, Ge 18%", "motion": "stretches Ge–O antisymmetrically"}, {"frequency_cm-1": 712, "symmetry": "Ag", "relative_intensity": null, "raman_active": true, "kinetic_energy": "O 80%, Ge 19%", "motion": "stretches Ge–O antisymmetrically"}, {"frequency_cm-1": 722, "symmetry": "Au", "relative_intensity": 68, "raman_active": false, "kinetic_energy": "O 82%, Ge 17%", "motion": "stretches Ge–O antisymmetrically"}, {"frequency_cm-1": 724, "symmetry": "Ag", "relative_intensity": null, "raman_active": true, "kinetic_energy": "O 81%, Ge 18%", "motion": "stretches Ge–O antisymmetrically"}, {"frequency_cm-1": 738, "symmetry": "Ag", "relative_intensity": null, "raman_active": true, "kinetic_energy": "O 85%", "motion": "stretches Ge–O"}, {"frequency_cm-1": 741, "symmetry": "Ag", "relative_intensity": null, "raman_active": true, "kinetic_energy": "O 92%", "motion": "stretches Ge–O"}, {"frequency_cm-1": 743, "symmetry": "Au", "relative_intensity": 27, "raman_active": false, "kinetic_energy": "O 83%, Ge 15%", "motion": "stretches Ge–O antisymmetrically"}, {"frequency_cm-1": 758, "symmetry": "Ag", "relative_intensity": null, "raman_active": true, "kinetic_energy": "O 86%", "motion": "stretches Ge–O"}, {"frequency_cm-1": 759, "symmetry": "Au", "relative_intensity": 3, "raman_active": false, "kinetic_energy": "O 89%", "motion": "stretches Ge–O"}, {"frequency_cm-1": 764, "symmetry": "Au", "relative_intensity": 9, "raman_active": false, "kinetic_energy": "O 86%", "motion": "stretches Ge–O"}, {"frequency_cm-1": 774, "symmetry": "Ag", "relative_intensity": null, "raman_active": true, "kinetic_energy": "O 81%", "motion": "stretches Ge–O"}]}, "ground_state": {"method": "r²SCAN", "program": "dft", "energy_above_hull_meV_per_atom": 0, "magnetic_order": "none"}, "notes_on_the_results": {"notes": ["The second strongest line, at 702 cm⁻¹, is 92% as strong as the strongest, so a small error could make them change places.", "The Born charges, as means over directions and each element's atoms, are 1.17 for K, 1.01 for Li, 2.77 for Ge and −1.74 for O. A line's dipole needn't follow from the mean Born charges, since their principal values run from −2.31 to −1.43 for O."]}, "run_times": {"this_property": ["r²SCAN DFPT Γ-point phonons, permittivity and Born charges with their ground state (36 atoms, 30 k-points, further k-points of its own for the field's response): 68 s on 16 vCPUs (AMD EPYC)."]}}